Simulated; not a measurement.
{"formula": "Sc4NiRh2", "space_group": "R-3m", "property": "orbital make-up of the electronic states", "method": {"name": "r²SCAN, with Löwdin's projections of the states", "program": "our DFT code", "known_error": "In our tests on 61 crystals, our DFT code and VASP agreed within 0.05 eV on a centre and 1 point on a share nine times in ten, but another choice of orbitals often changes a share by 10 to 60% of itself, and typically moves a centre by 0.1 eV, or by 0.3 for an early metal's d and 0.7 for a metal's p."}, "notes": ["Our DFT code projects the states on free atoms' orbitals, made orthogonal by Löwdin's method, and our own script averages over energy, so counts and shares are approximate.", "A shell's centre is the mean energy of the middle 80% of its filled states, over all its element's atoms, and its marks are the means around their 10% and 90% points. Its count includes its share of the bonds, so a formally empty shell has one too.", "Energies are from the Fermi level, and states are counted down to −12 eV, or −17 for Sc 3d. A shell may have gaps between its marks, so its centre is a mean and needn't be a level. Weight in a distant band can pull a mark far out, and the centre too.", "Densities of states are of both spins, and are converged to about 5%, except beside narrow peaks and in dips. Those at the Fermi level are averaged over about 0.1 eV, so beside a steep edge they take in its tail.", "The rest of the states lies in shells that aren't named, such as most elements' outer s, or in no orbital, as between the atoms. Most metals' empty p shells aren't projected on, so their neighbours' counts and shares take in part of that weight.", "The d shell of Sc is wide enough to take in part of the neighbours' states, so its weight in the filled states and at the Fermi level can be too high."], "structure": {"cell": {"a": 4.485, "c": 22.04}, "sites": [["Sc", "6c", 0, 0, 0.1258], ["Sc", "6c", 0, 0, 0.3769], ["Ni", "3a", 0, 0, 0], ["Rh", "6c", 0, 0, 0.2529]], "relaxed_in": "r²SCAN", "starting_structure": "a calculated one from the Alexandria database"}, "values": {"filled_shells": {"Sc 3d": {"electrons_per_atom": 1.8, "centre_eV": -2.07, "lower_mark_eV": -3.6, "upper_mark_eV": -0.3}, "Ni 3d": {"electrons_per_atom": 8.9, "centre_eV": -1.95, "lower_mark_eV": -3.2, "upper_mark_eV": -1.3}, "Rh 4d": {"electrons_per_atom": 8.5, "centre_eV": -2.89, "lower_mark_eV": -3.6, "upper_mark_eV": -1.9}}, "states_at_the_fermi_level_per_eV_per_atom": 0.51, "mean_states_per_eV_per_atom_in_ranges_from_the_fermi_level": {"−1.5 to 0 eV": 0.64, "−0.3 to 0 eV": 0.58, "0 to 0.3 eV": 0.47, "0 to 1.5 eV": 0.85}, "shares_at_the_fermi_level_percent": {"Sc 3d": 56, "Rh 4d": 8, "Ni 3d": 4, "the rest": 33}, "states_at_the_fermi_level_per_eV_per_atom_of_its_element": {"Sc 3d": 0.5, "Ni 3d": 0.13, "Rh 4d": 0.14}}, "ground_state": {"method": "r²SCAN", "program": "our DFT code", "energy_above_hull_meV_per_atom": 30, "magnetic_order": "none"}, "notes_on_the_results": {"notes": ["Within 1.5 eV of the Fermi level the density of states, per eV and atom and averaged over about 0.1 eV, is highest (1.42) at the upper end of that range. Within 1.5 eV of the Fermi level it is lowest (0.36) at −0.60 eV."]}, "run_times": {"this_property": ["Our DFT code, r²SCAN single point with density of states (7 atoms, 9×9×9 k-mesh, 17×17×17 k-mesh for the density of states): 21 s on 16 vCPUs (AMD EPYC)."]}}